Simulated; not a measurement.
{"material": "amorphous Si₄₁Na₃₂Al₂₇ oxide", "nominal_atomic_percent": {"Al": 11.32, "Na": 13.42, "O": 58.07, "Si": 17.19}, "how_its_cells_were_made": "The learned potential PET-MAD-S 1.6 cooled 6 melts of about 99 atoms (starting temperature 4100 to 4400 K) at 90 to 96 K/ps, with its pressure corrected to DFT's, to 45% of their starting temperature, and then to 300 K in a few ps. VASP, in r²SCAN+rVV10 without spin, then relaxed each glass's atoms and volume at 0 K. Springs kept the hot anions from pairing. So fast a quench leaves more disorder than a real glass has, and the composition may really crystallise or unmix.", "cell": "Number 2 of 6. One cell's values scatter about the glass's.", "atoms_in_the_cell": {"Al": 11, "Na": 13, "O": 57, "Si": 17}, "structure": {"method": "A learned potential's quench, last relaxed in r²SCAN+rVV10 by our DFT code.", "cubic_cell_side_angstrom": 11.188, "positions_angstrom": {"Al": [[8.71, 1.72, 5.09], [6.74, 10.03, 0.37], [0.88, 3.69, 0.27], [3.34, 2.06, 5.19], [3.73, 8.45, 4.57], [3.17, 10.32, 9.12], [3.33, 3.2, 2.27], [5.6, 8.02, 1.97], [1.79, 3.98, 6.01], [10.87, 6.1, 2.28], [8.45, 0.11, 2.17]], "Na": [[9.05, 9.4, 9.5], [2.95, 2.02, 10.1], [0.4, 9.16, 3.03], [6.46, 3.24, 3.9], [7.77, 6.51, 4.34], [5.72, 10.56, 3.95], [3.02, 8.3, 0.86], [5.7, 7.44, 9.91], [6.9, 2.02, 10.97], [9.8, 6.37, 10.56], [2.25, 0.4, 2.06], [4.17, 4.9, 8.29], [4.85, 5.53, 5.74]], "O": [[9.21, 1.11, 3.47], [7.04, 7.63, 6.67], [4.53, 0.15, 9.46], [5.02, 8.88, 5.67], [10.56, 11.08, 10.7], [4.41, 8.79, 3.0], [4.61, 1.0, 5.72], [3.25, 6.78, 4.64], [7.29, 7.96, 2.56], [10.97, 3.02, 3.62], [6.5, 0.54, 7.62], [5.02, 6.43, 1.42], [6.27, 2.94, 6.6], [10.7, 4.13, 6.07], [8.79, 1.24, 0.83], [6.22, 3.22, 9.26], [5.43, 8.9, 0.45], [3.52, 3.66, 5.8], [8.22, 9.04, 0.36], [9.03, 5.94, 6.89], [2.86, 8.63, 9.62], [8.58, 3.47, 7.77], [8.63, 3.44, 4.72], [1.75, 4.11, 9.97], [0.04, 5.02, 0.99], [10.67, 4.76, 8.64], [2.21, 2.82, 1.04], [1.36, 4.87, 4.58], [1.21, 6.83, 2.85], [7.13, 1.02, 5.13], [8.05, 7.08, 9.14], [6.67, 5.24, 7.63], [6.77, 11.01, 1.85], [1.88, 4.85, 7.5], [10.1, 1.38, 6.05], [0.29, 8.96, 9.76], [5.86, 5.38, 3.74], [4.65, 7.03, 7.66], [9.95, 5.49, 3.69], [9.27, 9.79, 2.6], [7.01, 10.88, 10.04], [10.84, 2.6, 10.82], [3.26, 1.95, 3.47], [1.58, 2.05, 5.95], [1.29, 9.76, 1.0], [0.64, 10.71, 6.56], [5.78, 9.31, 8.28], [5.03, 3.66, 1.87], [0.02, 1.11, 1.72], [9.81, 7.36, 1.68], [1.89, 11.15, 10.0], [3.24, 4.99, 2.79], [3.04, 10.32, 7.41], [0.52, 0.52, 4.15], [2.27, 9.33, 5.02], [1.15, 6.57, 9.4], [1.34, 8.32, 7.39]], "Si": [[10.11, 4.12, 4.49], [1.88, 9.64, 6.55], [2.22, 5.93, 3.76], [4.95, 5.2, 2.46], [0.77, 10.22, 10.76], [9.73, 4.54, 7.35], [6.94, 3.66, 7.94], [10.32, 1.28, 0.32], [1.09, 5.04, 8.86], [6.05, 1.35, 6.31], [10.8, 1.48, 3.21], [1.47, 8.09, 8.99], [7.71, 6.54, 7.69], [5.94, 10.83, 8.84], [0.4, 0.89, 5.77], [8.66, 8.49, 1.82], [5.51, 8.22, 7.06]]}}, "density": {"method": "The volume that VASP's r²SCAN+rVV10 gave after the learned potential's quench.", "known_error": "It was 4% from the measured density (root mean square) in 45 oxide glasses and dense films.", "g_per_cm3": 2.35}, "thermal_conductivity": {"method": "Calculated by the harmonic theory of Allen and Feldman, in r²SCAN+rVV10 without spin, by our plane-wave PAW DFT code. That relaxed the cell's atoms again at its volume, to 0.003 eV/Å, and found its force constants by perturbation theory, at 500 eV and Γ. They were interpolated to 4×4×4 wavevectors, with the long-ranged forces of the Born charges. A mode's diffusivity sums its couplings to the others by the heat flux, and we gave that sum's delta function a Gaussian's standard deviation of 1.3 meV, which is four spacings of the lower half of the modes. The modes have Bose–Einstein statistics, and the structure is frozen at every temperature. Anharmonicity, the long free paths of sound waves, any electrons' heat and a film's interfaces are left out.", "known_error": "It usually reads low, and it failed its check on films. For about 55 bulk oxide glasses at room temperature, it gave a median 0.8 of the measured value, and 0.65 to 1.1 for eight in ten. About a quarter of those were measured as diffusivities, which we multiplied by our own heat capacities. For 19 oxide and nitride films the median was 0.8 too, but that range was 0.5 to 1.6, and it predicted the changes between one laboratory's films no better than assuming none. In–Zn and In–Ga–Zn oxides read 0.45 to 0.75, and no oxide of Hf or Zr could be checked. Other temperatures are nearly unchecked, and the cold values can be much lower still, as Si₃N₄'s was at 100 K.", "at_300_k_w_per_m_k": 0.751, "along_x_y_and_z_at_300_k_w_per_m_k": [0.746, 0.807, 0.699], "by_temperature_w_per_m_k": {"100 K": 0.394, "150 K": 0.535, "200 K": 0.631, "250 K": 0.7, "300 K": 0.751, "400 K": 0.82, "500 K": 0.864, "600 K": 0.891}}, "dielectric_response": {"method": "Perturbation theory in r²SCAN+rVV10 by our DFT code, on a shifted 2×2×2 mesh, with the ions' part from the harmonic modes at Γ. One soft mode can dominate that part in a cell.", "known_error": "These weren't themselves checked against measurements. In 356 oxide cells both constants were a median 2% above those of a method in VASP, whose static constant erred by about 25% against measured oxides. That one was 1.6 to 1.8 times too high for five of nine films with much La or Zr, and only 0.4 to 0.6 of the four highest measured constants, those of Nb₂O₅, SrTa₂O₆, LaLuO₃ and a bismuth borate.", "electronic_dielectric_constant": 2.23, "static_dielectric_constant": 6.14, "mean_born_charges_e": {"Al": 2.48, "Na": 1.09, "O": -1.61, "Si": 2.96}}, "run_times": ["r²SCAN+rVV10 relaxation, perturbation theory with a field and Allen–Feldman sums in our DFT code (98 atoms): 423 s on 16 vCPUs (AMD EPYC)."]}